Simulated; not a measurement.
{"formula": "C16H11N3", "space_group": "P-1", "property": "band gap", "method": {"name": "HSE06, without phonons or spin–orbit coupling, but for the values that name the coupling", "program": "dft", "known_error": ""}, "notes": ["Coordinates of k are in the reciprocal axes of the conventional cell."], "structure": {"cell": {"a": 8.393, "b": 8.901, "c": 8.845, "alpha": 62.94, "beta": 76.4, "gamma": 76.71}, "sites": [["C", "2i", 0.0095, 0.2608, 0.0216], ["C", "2i", 0.0217, 0.801, 0.257], ["C", "2i", 0.0253, 0.297, 0.1574], ["C", "2i", 0.0444, 0.8347, 0.3924], ["C", "2i", 0.122, 0.2534, 0.7443], ["C", "2i", 0.1333, 0.7933, 0.9784], ["C", "2i", 0.1424, 0.2852, 0.8796], ["C", "2i", 0.1529, 0.8237, 0.1137], ["C", "2i", 0.1647, 0.352, 0.1559], ["C", "2i", 0.1881, 0.8865, 0.3867], ["C", "2i", 0.2869, 0.3399, 0.8842], ["C", "2i", 0.2973, 0.3715, 0.0188], ["C", "2i", 0.3001, 0.8765, 0.114], ["C", "2i", 0.3146, 0.4212, 0.4891], ["C", "2i", 0.3179, 0.9068, 0.2467], ["C", "2i", 0.4449, 0.2194, 0.4297], ["H", "2i", 0.0544, 0.1779, 0.501], ["H", "2i", 0.0787, 0.7157, 0.7402], ["H", "2i", 0.1738, 0.3851, 0.2571], ["H", "2i", 0.2029, 0.9145, 0.4894], ["H", "2i", 0.2324, 0.8121, 0.8702], ["H", "2i", 0.2677, 0.5432, 0.4931], ["H", "2i", 0.3894, 0.3596, 0.7801], ["H", "2i", 0.3985, 0.8917, 0.0059], ["H", "2i", 0.408, 0.4147, 0.019], ["H", "2i", 0.4306, 0.947, 0.2462], ["H", "2i", 0.4673, 0.8531, 0.6319], ["N", "2i", 0.2523, 0.2769, 0.6028], ["N", "2i", 0.3364, 0.1445, 0.5654], ["N", "2i", 0.4368, 0.3893, 0.3778]], "relaxed_in": "r²SCAN+rVV10", "starting_structure": "a measured one from the Crystallography Open Database"}, "values": {"band_gap_eV": 2.51, "gap_type": "indirect, but nearly direct", "valence_top_at": "zone-boundary point k = (0.5, 0, 0)", "conduction_bottom_at": "zone-boundary point k = (0.5, 0, 0.5)", "least_direct_gap_eV": 2.52, "least_direct_gap_at": "zone-boundary point k = (0.5, 0, 0.5)", "band_gap_with_spin_orbit_eV": 2.51}, "ground_state": {"method": "r²SCAN+rVV10", "program": "dft", "energy_above_hull_meV_per_atom": 217, "band_gap_eV": 1.94, "magnetic_order": "none"}, "notes_on_the_results": {"notes": ["Spin–orbit coupling doesn't change the gap in r²SCAN on this structure, and so is taken not to change HSE06's."]}, "run_times": {"this_property": ["HSE06 single point with band energies (60 atoms, 3×3×3 k-mesh, bands at 7 k-points): 53 s on 32 vCPUs (Intel Xeon).", "r²SCAN single point, 2 runs (60 atoms): 7 s (3×3×3 k-mesh) and 28 s (80 k-points) on 16 vCPUs (Intel Xeon).", "r²SCAN single point with band energies, 2 runs (60 atoms, 3×3×3 k-mesh): 15 s (bands at 39 k-points) and 59 s (bands at 94 k-points) on 16 vCPUs.", "r²SCAN+SOC single point with band energies (60 atoms, 3×3×3 k-mesh, with a search for the band edges over many further k-points): 25 s on 16 vCPUs (Intel Xeon).", "Together these used 64 vCPU-minutes.", "Of these, the runs added for a study of the band edges with spin–orbit coupling (methods run: r²SCAN, r²SCAN+SOC) used 36 vCPU-minutes.", "A calculation may also rest on runs that weren't added for it."]}}